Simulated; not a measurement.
{"formula": "V3W2Cr4", "space_group": "P-3m1", "property": "relaxed structure and formation energy", "method": {"name": "r²SCAN", "program": "dft", "known_error": "On alloys and other crystals with few anions or none in our tests, it missed measured formation enthalpies by 0.05 eV per atom and volumes by 1.5% on average. Its competing phases and elements may have used any of our builds. Put on one zero, their energies agreed within 0.13 meV per atom in nine of ten, but about one magnetic run in fifty ended in another state."}, "notes": ["A learned potential took the relaxation's first steps, and DFT finished it. No distortion of lower symmetry was looked for, except any that an order of spins or orbitals brings, so the crystal may be unstable against one.", "The values with spin–orbit coupling rest on a further run, with no atom moved. All the others leave it out.", "The hull is built from a list of measured and predicted phases of these elements, in the same method. Most of those were relaxed by a learned potential and then loosely by DFT, which in a few left the potential's cell as it was.", "In our tests the cohesive energies of 22 transition metals missed by 0.4 eV per atom on average, and a compound carries its elements' errors in proportion.", "The states at the Fermi level are averaged over about 0.1 eV.", "A label such as V1 counts that element's sites, in the structure's order.", "The formation energy is relative to bcc V, bcc W and antiferromagnetic bcc Cr.", "Our list of phases has no other structure of this formula, so none was compared.", "r²SCAN puts the magnetic metals Cr, Fe and Co too low in energy beside many of their compounds, so one that has been made can seem unstable, most of all where that element is among its competing phases. In our tests, the formation energies of CoSb, Co₂P, Zr₂Co, HfCo₂, FeGe, FeSi and Cr₃Si lay about 0.1 to 0.2 eV per atom above measured ones, but those of Pt's alloys with Cr or Fe (CrPt₃, FePt, FePt₃ and Fe₃Pt) lay about as far below."], "values": {"formation_energy_eV_per_atom": 0.041, "energy_above_hull_meV_per_atom": 80, "cohesive_energy_eV_per_atom": 4.84, "band_gap_eV": 0.0, "states_at_fermi_level_per_eV_per_atom": 0.49, "unenhanced_sommerfeld_coefficient_mJ_per_K2_per_mol_of_atoms": 1.15, "density_g_per_cm3": 10.38, "volume_Å3_per_atom": 12.95, "magnetic_order": "none", "list_of_orders": [{"order": "spins opposed in all of the Cr1–Cr1 pairs at 2.49 Å (0.3 μB on V and 0.4 μB on Cr)", "energy_meV_per_magnetic_atom": -0.3}, {"order": "no moments", "energy_meV_per_magnetic_atom": 0}], "formation_energy_with_spin_orbit_eV_per_atom": 0.046, "band_gap_with_spin_orbit_eV": 0.0, "states_at_fermi_level_with_spin_orbit_per_eV_per_atom": 0.49, "dimensions_of_bonding": 3, "is_polar": false, "nearest_neighbours_Å": {"Cr–Cr": 2.49, "V–Cr": 2.52, "W–Cr": 2.55}, "neighbours": {"V1": "8 Cr (6 at 2.56 and 2 at 2.62 Å) and 6 W at 2.95 Å", "V2": "7 Cr (1 at 2.52, 3 at 2.53 and 3 at 2.97 Å), 3 V at 2.60 Å and 4 W (1 at 2.65 and 3 at 2.94 Å)", "W": "7 Cr (3 at 2.55, 1 at 2.56 and 3 at 2.58 Å) and 7 V (1 at 2.65, 3 at 2.94 and 3 at 2.95 Å)", "Cr1": "4 Cr (1 at 2.49 and 3 at 2.98 Å), 7 V (3 at 2.53, 1 at 2.62 and 3 at 2.97 Å) and 3 W at 2.58 Å", "Cr2": "4 V (1 at 2.52 and 3 at 2.56 Å), 4 W (3 at 2.55 and 1 at 2.56 Å) and 6 Cr (3 at 2.96 and 3 at 2.98 Å)"}, "lowest_mixture_of_other_formulas": [{"formula": "Cr", "share_of_atoms": 0.444}, {"formula": "V2W", "space_group": "P-3m1", "share_of_atoms": 0.333, "formation_energy_eV_per_atom": -0.06, "structure_is_from": "Alexandria"}, {"formula": "VW", "space_group": "Imma", "share_of_atoms": 0.222, "formation_energy_eV_per_atom": -0.083, "structure_is_from": "OQMD"}], "energy_above_that_mixture_meV_per_atom": 80}, "structure": {"cell": {"a": 4.175, "c": 7.718}, "sites": [["V", "1a", 0, 0, 0], ["V", "2d", "1/3", "2/3", 0.4373], ["W", "2d", "1/3", "2/3", 0.78], ["Cr", "2c", 0, 0, 0.339], ["Cr", "2d", "1/3", "2/3", 0.1112]], "relaxed_in": "r²SCAN", "before_relaxation": {"source": "a calculated one from the Alexandria database", "space_group": "P-3m1", "cell": {"a": 4.19, "c": 7.813}, "sites": [["V", "1a", 0, 0, 0], ["V", "2d", "1/3", "2/3", 0.4379], ["W", "2d", "1/3", "2/3", 0.7798], ["Cr", "2c", 0, 0, 0.3386], ["Cr", "2d", "1/3", "2/3", 0.1111]]}}, "notes_on_the_results": {"notes": ["This is the lowest state found from 24 collinear starts. The list's distances and energies, per V or Cr atom, are from rougher runs with fewer k-points, on the structure relaxed from parallel spins. With the two compared states relaxed and with the full k-points, the best magnetic state is antiferromagnetic, with moments of up to 0.6 μB, and lies 0.3 meV per V or Cr atom higher."]}, "run_times": {"relaxation_and_ground_state": ["The learned potential PET-OMat, first guess at the structure, which DFT may not use (9 atoms): 12 s on 4 vCPUs (AMD EPYC).", "r²SCAN single point, 4 runs (9 atoms, spin-polarised): from 36 s (108 k-points) to 55 s (288 k-points, light settings) on 4 vCPUs (AMD EPYC), summing to 3.0 min.", "r²SCAN single point (18 atoms, 144 k-points, spin-polarised, light settings): 20 s on 16 vCPUs (AMD EPYC).", "r²SCAN relaxation, 9 runs: from 13 s (9 atoms, 1,176 k-points, 5 steps) to 98 s (18 atoms, 225 k-points, spin-polarised, 10 steps) on 16 vCPUs (AMD EPYC), summing to 5.8 min.", "r²SCAN single point, 15 runs (9 atoms): from 7 s (375 k-points, light settings) to 46 s (375 k-points, spin-polarised, light settings) on 4 vCPUs (AMD EPYC), summing to 4.9 min.", "r²SCAN single point, 13 runs (18 atoms, spin-polarised): from 13 s (225 k-points, light settings) to 46 s (288 k-points, light settings) on 16 vCPUs, summing to 5.5 min.", "r²SCAN single point with band energies (9 atoms, 450 k-points, bands at 238 k-points): 11 s on 16 vCPUs (AMD EPYC).", "r²SCAN single point with density of states (9 atoms, 196 k-points, 1,568-point k-mesh for the density of states): 16 s on 4 vCPUs (AMD EPYC).", "r²SCAN+SOC single point with density of states (9 atoms, 196 k-points, 1,568-point k-mesh for the density of states): 18 s on 16 vCPUs (AMD EPYC).", "Together these used 3.8 vCPU-hours."]}}